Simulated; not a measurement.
{"formula": "K3Tl2RhO6", "space_group": "C2/m", "property": "band gap", "method": {"name": "HSE06, without phonons or spin–orbit coupling, but for the values that name the coupling", "program": "dft", "known_error": "In our tests on 13 compounds of Ru, Rh or Os without moments, to which it gave under 2.3 eV, HSE06's gap was always wider than the measured one, by 0.35 eV on average."}, "notes": ["The change that spin–orbit coupling makes to the gap is from HSE06 made self-consistent with it.", "Coordinates of k are in the reciprocal axes of the conventional cell."], "structure": {"cell": {"a": 5.867, "b": 10.154, "c": 6.261, "beta": 108.29}, "sites": [["K", "2a", 0, 0, 0], ["K", "4g", 0, 0.3323, 0], ["Tl", "4h", 0, 0.1666, 0.5], ["Rh", "2d", 0, 0.5, 0.5], ["O", "4i", 0.2648, 0, 0.6852], ["O", "8j", 0.2106, 0.3512, 0.6852]], "relaxed_in": "r²SCAN", "starting_structure": "a calculated one from the Alexandria database"}, "values": {"band_gap_eV": 1.82, "gap_type": "indirect", "valence_top_at": "zone-boundary point k = (0, 1, 0.5)", "conduction_bottom_at": "Γ", "least_direct_gap_eV": 2.03, "least_direct_gap_at": "Γ", "band_gap_with_spin_orbit_eV": 1.81, "least_direct_gap_with_spin_orbit_eV": 2.04}, "ground_state": {"method": "r²SCAN", "program": "dft", "energy_above_hull_meV_per_atom": 0, "band_gap_eV": 0.98, "band_gap_with_spin_orbit_eV": 0.98, "magnetic_order": "none"}, "run_times": {"this_property": ["HSE06 single point with band energies, 2 runs (12 atoms): 9 s (3×3×3 k-mesh, bands at 1 k-point) and 47 s (100 k-points, bands at 5 k-points) on 16 vCPUs (AMD EPYC).", "HSE06+SOC single point with band energies (12 atoms, 3×3×3 k-mesh, bands at 1 k-point): 38 s on 16 vCPUs (AMD EPYC).", "Together these used 25 vCPU-minutes."]}}